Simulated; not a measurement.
{"formula": "Ni2Si0.5Ge0.5O4", "space_group": "Fd-3m", "property": "random alloy", "of": {"alloy": "Ni2Si1-xGexO4", "x": 0.5}, "method": {"name": "r²SCAN+U (U = 2.4 eV on Ni) on a special quasirandom cell of 112 atoms, at 0 K and without the entropy of mixing; the gap is HSE06's without spin–orbit coupling, from that cell's highest filled level to its lowest empty one", "program": "The DFT code, and icet 4.0 for the arrangement", "known_error": "In our tests on 44 magnetic insulators of 3d metals, HSE06 missed the measured gap, mostly an edge of absorption, by 0.7 eV on average, and was usually too wide."}, "notes": ["The gap is that of one small arrangement, whose outermost levels may lie on a few atoms, so it can differ in a larger cell.", "In our tests two codes' mixing energies differed by up to 1.3 meV per atom, which here would be 0.04 eV in the interaction parameter.", "r²SCAN+U can choose the wrong magnetic order for an end member, or give one to a crystal that really has none.", "The distances are means over each shared site's 4 nearest atoms."], "values": {"band_gap_eV": 4.43, "mixing_energy_meV_per_atom": 1.7, "interaction_parameter_eV_per_shared_site": 0.047, "formation_energy_eV_per_atom": -1.817, "net_spin_moment_μB_per_atom": 0.0, "mean_sizes_of_spin_moments_in_atomic_spheres_μB": {"Ni": 1.7, "O": 0.07}, "density_g_per_cm3": 5.69, "volume_Å3_per_atom": 9.66, "volume_above_vegards_law_percent": 0.0, "mean_nearest_neighbour_distances_Å": {"Si–O": 1.66, "Ge–O": 1.78}}, "structure": {"origin_choice": 2, "cell": {"a": 8.148}, "sites": [["Ni", "16c", 0, 0, 0], [{"Si": 0.5, "Ge": 0.5}, "8b", 0.375, 0.375, 0.375], ["O", "32e", 0.2533, 0.2533, 0.2533]], "relaxed_in": "r²SCAN+U", "starting_structure": "one between the relaxed Ni2SiO4 and Ni2GeO4, both begun in the structure of Ni2SiO4, which is a measured one from the Crystallography Open Database"}, "ground_state": {"method": "r²SCAN+U", "program": "dft", "energy_above_hull_meV_per_atom": 2}, "notes_on_the_results": {"notes": ["The cell's spins were started in the antiferromagnetic order that was found for Ni2SiO4. No other start was tried, so a lower state may exist, and a real alloy's spins may be disordered. The mixing energy is taken from each end member's own lowest state, which for Ni2GeO4 is antiferromagnetic.", "The structure is the supercell's average, in Ni2SiO4's symmetry, and the atoms lie up to 0.07 Å from its sites. A learned potential took the relaxation's first steps, and DFT finished it.", "The formation energy is relative to Ni's fitted energy, diamond Ge, diamond Si and O₂'s fitted energy."]}, "run_times": {"this_property": ["r²SCAN+U single point, 11 runs: from 3 s (14 atoms, 4×4×4 k-mesh, light settings) to 70 s (28 atoms, 216 k-points, spin-polarised) on 4 vCPUs, summing to 2.9 min.", "r²SCAN+U relaxation (14 atoms, 4×4×4 k-mesh, spin-polarised, 5 steps): 9 s on 4 vCPUs (Intel Xeon 6975P-C).", "r²SCAN+U single point with band energies (28 atoms, 216 k-points, bands at 43 k-points, spin-polarised): 48 s on 16 vCPUs (AMD EPYC).", "r²SCAN+U single point with band energies (28 atoms, 216 k-points, bands at 6 k-points, spin-polarised): 56 s on 4 vCPUs (Intel Xeon 6975P-C).", "The learned potential PET-OMat, first guess at the structure, which DFT may not use (14 atoms): 9 s on 4 vCPUs (AMD EPYC).", "r²SCAN+U single point, 9 runs: from 5 s (14 atoms, 4×4×4 k-mesh, light settings) to 20 s (28 atoms, 32 k-points, spin-polarised, light settings) on 4 vCPUs (AMD EPYC), summing to 1.7 min.", "r²SCAN+U single point, 2 runs (spin-polarised): 21 s (28 atoms, 216 k-points) and 7.4 min (112 atoms, 60 k-points) on 16 vCPUs (AMD EPYC).", "r²SCAN+U relaxation (14 atoms, 4×4×4 k-mesh, spin-polarised, 5 steps): 12 s on 4 vCPUs (AMD EPYC).", "r²SCAN+U relaxation (112 atoms, 12 k-points, spin-polarised, 4 steps): 2.7 min on 16 vCPUs (AMD EPYC).", "r²SCAN+U single point with band energies, 5 runs (spin-polarised): from 18 s (28 atoms, 216 k-points, bands at 6 k-points) to 13 min (112 atoms, 60 k-points, bands at 39 k-points) on 16 vCPUs (AMD EPYC), summing to 34 min.", "The learned potential PET-OMat, relaxations of the shaken end members, with the choice of their supercell (112 atoms): 47 s on 4 vCPUs (AMD EPYC).", "icet and the learned potential PET-OMat, search for a special quasirandom structure, and its relaxation to start DFT from (112 atoms): 26 s on 4 vCPUs (AMD EPYC).", "HSE06 single point (112 atoms, 4 k-points, spin-polarised): 2.5 min on 32 vCPUs (AMD EPYC).", "Together these used 14 vCPU-hours.", "Its runs, timed or not, include those on its pure end members."]}}